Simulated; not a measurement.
{"formula": "Hf2CuIn", "space_group": "I4/mmm", "property": "plasma frequency and Fermi velocity", "method": {"name": "r²SCAN", "program": "The DFT code and BoltzTraP2 26.3.1", "known_error": "In our tests on 28 metals, its plasma frequencies missed the measured ones by 13% in the median and were mostly too high, most of all in the magnets Fe and FeSn, at 1.7 and 2.6 times the measured."}, "notes": ["BoltzTraP2 interpolated the bands from 2208 irreducible k-points. The sums over the Fermi surface are at 300 K, without spin–orbit coupling. The plasma frequency is Drude's, unscreened. All electrons are taken to have one mean free path λ, which isn't calculated. Correlations that make electrons heavier are left out."], "values": {"plasma_frequency_eV": 2.4, "rms_fermi_velocity_1e5_m_per_s": 2.81, "resistivity_times_mean_free_path_1e-16_ohm_m2": 26.7, "lowest_plasma_frequency_eV": 2.32, "highest_plasma_frequency_eV": 2.55, "resistivity_times_mean_free_path_along_best_axis_1e-16_ohm_m2": 23.2, "resistivity_times_mean_free_path_along_worst_axis_1e-16_ohm_m2": 28.8}, "structure": {"cell": {"a": 4.425, "c": 15.435}, "sites": [["Hf", "4c", 0, 0.5, 0], ["Hf", "4e", 0, 0, 0.145], ["Cu", "4d", 0, 0.5, 0.25], ["In", "4e", 0, 0, 0.3571]], "relaxed_in": "r²SCAN", "starting_structure": "a calculated one from the Alexandria database"}, "ground_state": {"method": "r²SCAN", "program": "dft", "energy_above_hull_meV_per_atom": 61, "magnetic_order": "none"}, "notes_on_the_results": {"notes": ["The plasma frequency is 2.32 eV in the ab plane and 2.55 along c, with a root mean square of 2.40. On their own k-mesh, these sums have 0.53 states per eV and atom at the Fermi level.", "The resistivity times λ is 28.8 × 10⁻¹⁶ Ω m² in the ab plane and 23.2 along c, with a harmonic mean of 26.7."]}, "run_times": {"this_property": ["r²SCAN single point with band energies (8 atoms, 400 k-points, bands at 60 k-points): 21 s on 4 vCPUs (Intel Xeon).", "r²SCAN single point with band energies, 9 runs (8 atoms, 400 k-points): from 10 s (bands at 320 k-points) to 35 s (bands at 1,104 k-points) on 16 vCPUs, summing to 3.1 min.", "BoltzTraP2, band interpolation and Boltzmann transport, 5 runs (8 atoms, 5 bands): from 3 s (60 irreducible k-points) to 32 s (2,208 irreducible k-points) on 4 vCPUs (AMD EPYC), summing to 47 s.", "Together these used 55 vCPU-minutes."]}}